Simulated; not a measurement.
{"formula": "MgNbF6", "space_group": "C2/m", "property": "relaxed structure and formation energy", "method": {"name": "r²SCAN", "program": "dft", "known_error": "On oxides and halides in our tests, it missed measured formation enthalpies by 0.07 eV per atom and volumes by 1% on average. Its competing phases and elements may have used any of our builds. Put on one zero, their energies agreed within 0.13 meV per atom in nine of ten, but about one magnetic run in fifty ended in another state."}, "notes": ["A learned potential took the relaxation's first steps, and DFT finished it. No distortion of lower symmetry was looked for, except any that an order of spins or orbitals brings, so the crystal may be unstable against one.", "The hull is built from a list of measured and predicted phases of these elements, in the same method. Most of those were relaxed by a learned potential and then loosely by DFT, which in a few left the potential's cell as it was.", "In our tests the cohesive energies of 22 transition metals missed by 0.4 eV per atom on average, and a compound carries its elements' errors in proportion.", "A label such as F1 counts that element's sites, in the structure's order.", "The formation energy is relative to hcp Mg, bcc Nb and F₂ molecules.", "r²SCAN can choose the wrong magnetic order, or give one to a crystal that really has none."], "caution": "Some of these results are doubtful; see the notes after them.", "structure": {"cell": {"a": 9.07, "b": 5.698, "c": 5.331, "beta": 122.88}, "sites": [["Mg", "2a", 0, 0, 0], ["Nb", "2d", 0, 0.5, 0.5], ["F", "4i", 0.252, 0, 0.1492], ["F", "8j", 0.0427, 0.2465, 0.2945]], "relaxed_in": "r²SCAN", "before_relaxation": {"source": "a calculated one, made by putting other elements into a structure from the Materials Project or the Crystallography Open Database and relaxing it with the learned potential PET-OMat", "space_group": "Fm-3m", "cell": {"a": 8.027}, "sites": [["Mg", "4a", 0, 0, 0], ["Nb", "4b", 0.5, 0.5, 0.5], ["F", "24e", 0.2496, 0, 0]]}}, "values": {"formation_energy_eV_per_atom": -3.476, "energy_above_hull_meV_per_atom": 11, "cohesive_energy_eV_per_atom": 5.15, "band_gap_eV": 0.77, "gap_is_direct": false, "least_direct_gap_eV": 0.81, "density_g_per_cm3": 3.32, "volume_Å3_per_atom": 14.46, "magnetic_order": "ferromagnetic", "kind_of_order_is_decided_in_this_method": false, "net_moment_μB_per_formula_unit": 1.0, "dimensions_of_bonding": 3, "is_polar": false, "nearest_neighbours_Å": {"Mg–F": 1.97, "Nb–F": 1.97}, "neighbours": {"Mg": "6 F (2 at 1.97 and 4 at 1.98 Å) [MgF₆ octahedron]", "Nb": "6 F (4 at 1.97 and 2 at 2.00 Å) [NbF₆ octahedron, angles 86 to 94°]", "F1": "1 Mg at 1.97 Å and 1 Nb at 2.00 Å", "F2": "1 Nb at 1.97 Å and 1 Mg at 1.98 Å"}, "shortest_distances_of_other_pairs_Å": {"Mg–Nb": 3.81}, "lowest_mixture_of_other_formulas": [{"formula": "MgNb2F12", "space_group": "P-1", "share_of_atoms": 0.562, "formation_energy_eV_per_atom": -3.47, "structure_is_by_analogy": true}, {"formula": "MgF2", "space_group": "P4_2/mnm", "share_of_atoms": 0.263, "formation_energy_eV_per_atom": -3.835, "structure_is_from": "the Materials Project"}, {"formula": "Nb2F5", "space_group": "Im-3m", "share_of_atoms": 0.175, "formation_energy_eV_per_atom": -3.022, "structure_is_from": "the Materials Project"}], "energy_above_that_mixture_meV_per_atom": 11}, "notes_on_the_results": {"notes": ["The crystal's relaxation began in space group Fm-3m with 8 atoms in the primitive cell, and didn't keep that symmetry.", "Through its 6 F, Mg shares corners with 6 Nb. Through its 6 F, Nb shares corners with 6 Mg.", "Another structure of this formula, one built by analogy with a form of MgVF₆, in space group R-3, is level with the crystal, and has nearly the same volume.", "The magnetic order is undecided, since the lowest states are too close to rank with confidence.", "The band gap is indirect, from the zone-boundary point k = (0.5, 0.5, 0) to the zone-boundary point k = (1, 0, 0). Both edges of the gap belong to the majority spin. The least direct gap within one spin lies at the zone-boundary point k = (1, 0, 0). Here k is in the reciprocal axes of the conventional cell.", "Without a U, the gap in r²SCAN of a compound with moments on an open d shell can be several times too narrow."]}, "run_times": {"relaxation_and_ground_state": ["The learned potential PET-MAD, first guess at the structure, which DFT may not use (8 atoms): 13 s on 4 vCPUs (AMD EPYC).", "r²SCAN single point, 7 runs (spin-polarised): from 4 s (8 atoms, 4×4×4 k-mesh) to 62 s (8 atoms, 9×9×9 k-mesh) on 4 vCPUs (AMD EPYC), summing to 1.8 min.", "r²SCAN relaxation (8 atoms, 7×7×7 k-mesh, spin-polarised, 4 steps): 16 s on 4 vCPUs (Intel Xeon 6975P-C).", "r²SCAN single point, 9 runs: from 8 s (8 atoms, 6×6×6 k-mesh, light settings) to 2.0 min (32 atoms, 96 k-points, spin-polarised) on 4 vCPUs, summing to 4.9 min.", "r²SCAN single point, 2 runs (32 atoms, 128 k-points, spin-polarised, light settings): 25 to 33 s each on 16 vCPUs (AMD EPYC).", "r²SCAN relaxation, 2 runs (spin-polarised): 8 s (8 atoms, 144 k-points, 7 steps) and 24 s (16 atoms, 72 k-points, 6 steps) on 4 vCPUs (Intel Xeon).", "r²SCAN relaxation (32 atoms, 48 k-points, spin-polarised, 20 steps): 2.8 min on 16 vCPUs (AMD EPYC).", "r²SCAN relaxation (32 atoms, 45 k-points, spin-polarised, 2 steps): 3 s on one H100 GPU.", "r²SCAN single point with band energies (8 atoms, 7×7×7 k-mesh, bands at 284 k-points, spin-polarised): 10 s on 16 vCPUs (AMD EPYC).", "r²SCAN single point with band energies (8 atoms, 7×7×7 k-mesh, bands at 17 k-points, spin-polarised): 22 s on 4 vCPUs (Intel Xeon 6975P-C).", "Together these used 96 vCPU-minutes and 3 s of an H100."]}}